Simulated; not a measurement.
{"step": "cyclo[CH(SiCl2)CHCHCHCH]* → cyclo[CH(SiCl)CHCHCHCH]* + Cl*", "face": "Mo₅Si₃(110)", "about": "Part of a network of reactions for the thermal atomic layer deposition of Mo5Si3 on itself. The slab was cut from the crystal at rev-vdW-DF2's lattice (a = 9.661, c = 4.905 Å), and is 6.8 Å thick, with its lowest 39% of atoms held and Si outermost. In rev-vdW-DF2 it had the lowest surface energy of 18 endings of 3 low-index faces that aren't polar, each in its smallest cell, at chemical potentials midway between those of the film's equilibria with its two neighbouring solids. In rev-vdW-DF2's tests of this slab with Cl, CO and an adatom, a finer k-mesh than the energies' moved an energy of adsorption by up to 0.01 eV (0.7%), a wider cell (where the site was the same) by 0.010 eV (0.5%), and more held layers by 0.11 eV (5.8%), where the percentages are of those energies' mean size.", "method": "Plane-wave PAW DFT in our DFT code. rev-vdW-DF2 made the structures and vibrations, from starts that learned potentials proposed, and r²SCAN+rVV10, optB88-vdW and RPBE are single points on those structures. optB88-vdW is close kin to rev-vdW-DF2, so their agreement shows little, and RPBE has no dispersion, so it binds large fragments too weakly. A star marks what is adsorbed. Each fragment is alone in its cell on a clean face, where a film that grows is crowded and rough. Energies are electronic, with no zero-point energy unless they say so. The slab is Mo30Si24, with its lowest 21 atoms held, in a cell of 1.01 nm² by 25 Å, with a dipole correction. Its k-mesh is 2×2 shifted for structures and 3×3 for energies, which are extrapolated from a Gaussian smearing of 0.2 eV. Each energy had a search for lower electronic states. rev-vdW-DF2's also tested for a magnet, and the other methods have spin only where it found one. Wavenumbers are with the slab held still, so by the reduced mass the stretch of a bond to one of its atoms is too low, by up to about half where that atom is much the lighter. Reactants and products are each at their lowest found, and apart, from runs that aren't among those timed here. Atoms count as bonded within 1.22 times the sum of their covalent radii plus 0.1 Å, and hollows of different stacking aren't told apart.", "search": "The learned potential PET-MAD began 18 scans and 40 guesses with the bonds half made, and refined the lowest, which it also tried at 24 other places. Another learned potential climbed from 32 copies of the lowest tops. DFT tried 3 of the lowest paths, and a lower one may exist. Moves between sites and conformers are taken to be faster than the step. One calculator jumped between all these structures, which is the likely cause of any warning on its trajectory's energy.", "known_errors": ["Against 15 barriers of small molecules on Ru, Rh, Ir and NiAl, derived from measurements (three are those of functionals that match molecular beams, one of them RPBE), the mean absolute error was 0.41 eV (46% of the mean size) in rev-vdW-DF2, 0.50 (55%) in r²SCAN+rVV10, 0.35 (39%) in optB88-vdW and 0.16 (18%) in RPBE. On average rev-vdW-DF2 put the 7 from the gas 0.56 eV (77%) too low, the 5 splittings on the surface 0.29 eV (31%) too low and the 3 recombinations 0.28 eV (22%) too high. In rev-vdW-DF2, 29 differences between them of over 0.2 eV (0.87 on average) were 58% off, and 86% had the right sign. So rev-vdW-DF2 missed our pass mark (0.2 eV and 25%, with differences under 50% off and 85% right in sign). RPBE met it. Trends between faces are barely tested. No measured case had a halogen, a precursor or a large ligand, or was on Mo or a silicide.", "A random 162 steps were searched again on PET-MAD alone, about three times as hard and from another seed. In rev-vdW-DF2 its top was over 0.1 eV lower (about 14% of a typical barrier) in 24, and that much higher in 11. Only 10 of the lower ones were converged saddles that lead to the products, and those were at most 0.5 eV lower.", "As a test of the program alone, VASP made r²SCAN+rVV10 single points on the same structures for 1099 steps of smaller fragments without spin. Its barriers differed from our DFT code's by a mean 0.004 eV (0.6% of their mean size), and by at most 0.03."], "outcome": "The top is a saddle that was converged on DFT's forces, with a negative curvature along its mode. DFT relaxations from its two sides gave the structures before and after it. Those could stop at 0.05 eV/Å, so either may be a shelf and no true minimum.", "top_above_the_reactants_eV": {"rev-vdW-DF2": 0.42, "r²SCAN+rVV10": 0.44, "optB88-vdW": 0.44, "RPBE": 0.35, "range": "0.09 eV, 22% of their mean size (0.02 eV without RPBE)"}, "reaction_energy_eV": {"rev-vdW-DF2": -0.35, "r²SCAN+rVV10": -0.4, "optB88-vdW": -0.33, "RPBE": -0.44, "range": "0.11 eV, 29% of their mean size (0.07 eV without RPBE)", "signs": "agree"}, "rates": {"about": "By transition-state theory, at kT/h over the highest in free energy of the top and the two sides, with no tunnelling, diffusion or count of equivalent paths. Where two fragments meet, a constant is per site, and is to be multiplied by both coverages. The adsorbate's atoms vibrate harmonically on a rigid slab, with imaginary modes and those under 50 cm⁻¹ raised to that, which understates the entropy of what is loosely bound.", "°C": [200, 300, 400], "forward": {"rev-vdW-DF2_zero_point_change_to_the_top_eV": -0.02, "rev-vdW-DF2_prefactor_over_the_top_at_300_°C_per_s": "4.6e+12", "log10_rate_constant_per_s": {"rev-vdW-DF2": [8.3, 9.1, 9.7], "r²SCAN+rVV10": [8.2, 9.0, 9.5], "optB88-vdW": [8.1, 8.9, 9.5], "RPBE": [9.1, 9.8, 10.2], "range": [1.0, 0.9, 0.7], "range_without_RPBE": [0.2, 0.2, 0.2]}}, "backward": {"rev-vdW-DF2_zero_point_change_to_the_top_eV": -0.01, "rev-vdW-DF2_prefactor_over_the_top_at_300_°C_per_s": "3.8e+12", "log10_rate_constant_per_s": {"rev-vdW-DF2": [4.5, 5.9, 6.9], "r²SCAN+rVV10": [3.8, 5.3, 6.4], "optB88-vdW": [4.4, 5.8, 6.8], "RPBE": [4.2, 5.7, 6.7], "range": [0.7, 0.6, 0.5], "range_without_RPBE": [0.7, 0.6, 0.5]}}}, "in_rev-vdW-DF2": {"apart": {"cyclo[CH(SiCl2)CHCHCHCH]*": "Si to 1 Mo; Cl to 1 Mo; C to 1 Si (×2)", "Cl*": "Cl to 2 Mo", "cyclo[CH(SiCl)CHCHCHCH]*": "Si to 1 Mo and 2 Si; C to 1 Si (×2)"}, "along_the_path": {"before": {"eV_against_the_top_on_the_structures_mesh": -0.41, "parting_Cl1–Si2_Å": 2.12, "bonded": "Si to 1 Mo; Cl to 1 Mo; C to 1 Si (×2)"}, "top": {"eV_against_the_top_on_the_structures_mesh": 0.0, "parting_Cl1–Si2_Å": 2.6, "bonded": "Cl to 1 Si; Si to 1 Mo; C to 1 Si (×2)"}, "after": {"eV_against_the_top_on_the_structures_mesh": -0.03, "parting_Cl1–Si2_Å": 3.15, "bonded": "Cl to 1 Si; Si to 1 Mo; C to 1 Si (×2)"}}, "at_the_top": {"bonds_to_the_slab_Å": {"Cl1–Si(s)": [2.27], "Si2–Mo(s)": [2.43], "C10–Si(s)": [1.94], "C12–Si(s)": [1.96]}, "own_bonds_Å": {"Cl1–Si2": 2.6, "Si2–Cl3": 2.1, "Si2–C4": 1.91, "C4–C6": 1.5, "C6–C8": 1.34, "C8–C10": 1.49, "C4–C12": 1.56, "C10–C12": 1.56}, "bader_charge_e": -1.63, "bader_charges_e": {"Cl1": -0.68, "Si2": 1.48, "Cl3": -0.75, "C4": -0.61, "C6": -0.05, "C8": -0.04, "C10": -0.57, "C12": -0.57}, "work_function_eV": {"clean": 4.92, "with_it": 4.56}, "d_band_centre_of_the_bonded_atoms_when_clean_eV": -0.32, "largest_move_of_a_slab_atom_Å": 0.1, "wavenumbers_cm-1": "32i 51 79 99 107 126 165 183 214 251 269 338 390 478 500 624 666 726 749 783 864 906 928 984 1001 1009 1038 1088 1100 1146 1209 1212 1316 1578 2907 2927 2995 3079 3098", "structure_Å": "Cl1 0.00 0.00 2.25; Si2 -0.27 -2.46 1.46; Cl3 -1.96 -2.89 2.63; C4 1.24 -2.78 2.57; H5 0.97 -2.37 3.56; C6 1.66 -4.22 2.67; H7 0.97 -5.01 2.99; C8 2.95 -4.40 2.35; H9 3.47 -5.36 2.38; C10 3.62 -3.14 1.92; H11 4.51 -2.88 2.53; C12 2.49 -2.07 1.96; H13 2.78 -1.17 2.53; Si(s) 0.40 0.14 0.02; Mo(s) -0.07 -2.23 -0.95; Si(s) 4.15 -3.24 0.05; Si(s) 2.29 -1.57 0.08"}}, "run_times": ["a search for a fragment's poses with the learned potential PET-MAD (67 atoms): 590 s on 16 vCPUs (AMD EPYC).", "a search for a step's saddles with the learned potential PET-MAD (67 atoms): 621 s on 16 vCPUs (Intel Xeon).", "rev-vdW-DF2 search for a saddle and its ends in our DFT code, with the learned potential PET-MAD choosing the steps (67 atoms): 488 s on 16 vCPUs (AMD EPYC).", "rev-vdW-DF2 relaxation of a slab in our DFT code (54 atoms): 20 s on 16 vCPUs (AMD EPYC).", "rev-vdW-DF2 single point on a slab in our DFT code, with a search for lower electronic states, 3 runs (54 to 67 atoms): 17 to 232 s each on 16 vCPUs (AMD EPYC, Intel Xeon).", "r²SCAN+rVV10 single point on a slab in our DFT code, with a search for lower electronic states, 2 runs (54 to 67 atoms): 51 to 98 s each on 16 vCPUs (AMD EPYC).", "optB88-vdW single point on a slab in our DFT code, with a search for lower electronic states, 2 runs (54 to 67 atoms): 41 to 52 s each on 16 vCPUs (AMD EPYC, Intel Xeon).", "RPBE single point on a slab in our DFT code, with a search for lower electronic states, 2 runs (54 to 67 atoms): 32 to 41 s each on 16 vCPUs (AMD EPYC, Intel Xeon).", "searches for saddles and their ends with a learned potential, and not DFT (67 atoms): 31 s on one shared H100.", "rev-vdW-DF2 force constants of an adsorbate by finite differences in our DFT code, 3 runs (67 atoms): 254 to 316 s each on 16 vCPUs (AMD EPYC)."]}